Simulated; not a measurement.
{"formula": "Bi2TiO5", "space_group": "C2/c", "property": "spin–orbit splittings at the band edges", "method": {"name": "r²SCAN with spin–orbit coupling", "program": "dft", "known_error": "In our tests on 11 semiconductors with no atom heavier than tellurium, r²SCAN's split-off energies were typically 5% under the measured ones (in Carrier and Wei, arXiv:cond-mat/0403409), while its gaps are usually too narrow, and its spin splittings have had only one test against measurement (Sakano et al., arXiv:1205.3005)."}, "notes": ["The bands, and so the gap, were made self-consistent with spin–orbit coupling, with no atom moved.", "The crystal has an inversion, which with time reversal keeps every level twofold, so no band's spins are split.", "Coordinates of k are in the reciprocal axes of the conventional cell.", "The remaining notes are on the crystal's structure and ground state.", "With spin–orbit coupling a gap in r²SCAN is usually too narrow, so it needn't be nearer the real one than the gap without."], "caution": "The crystal's structure or ground state is in some doubt; see the notes after the results.", "structure": {"cell": {"a": 15.496, "b": 7.075, "c": 11.211, "beta": 122.57}, "sites": [["Bi", "8f", 0.0436, 0.2432, 0.4905], ["Bi", "8f", 0.1399, 0.1186, 0.845], ["Ti", "8f", 0.1855, 0.4034, 0.3132], ["O", "8f", 0.0255, 0.0943, 0.9123], ["O", "8f", 0.0891, 0.5156, 0.1498], ["O", "8f", 0.1258, 0.188, 0.3228], ["O", "8f", 0.1924, 0.1357, 0.6713], ["O", "8f", 0.2101, 0.4428, 0.9583]], "relaxed_in": "r²SCAN", "starting_structure": "a calculated one from the Alexandria database"}, "values": {"r²SCAN_gap_without_the_coupling_eV": 3.37, "r²SCAN_gap_with_the_coupling_eV": 2.92, "valence_top_at": "zone-boundary point k = (0.5, 0.5, −0.5)", "conduction_bottom_at": "near k = (0.37, 0.29, −0.62)", "valence_spin_splitting_meV": 0, "valence_spin_splitting_coefficient_α_eV_Å": 0, "conduction_spin_splitting_meV": 0, "conduction_spin_splitting_coefficient_α_eV_Å": 0}, "ground_state": {"method": "r²SCAN", "program": "dft", "energy_above_hull_meV_per_atom": 62, "magnetic_order": "none"}, "notes_on_the_results": {"notes": ["Without the coupling, neither edge is a threefold level that lies clear of the other bands, so no split-off energy is given.", "The remaining notes are on the crystal's structure and ground state.", "Another structure of this formula, one from the Materials Project in space group Cmc2_1, lies 49 meV per atom below the crystal.", "The ground state's band edges weren't searched for again with spin–orbit coupling, so its gap with that may be too wide.", "Without spin–orbit coupling, a wide gap in r²SCAN of an oxide of Bi is typically within about 10% of the measured edge of absorption."]}, "run_times": {"this_property": ["r²SCAN+SOC single point with band energies (32 atoms, 24 k-points, with a search for the band edges over many further k-points): 39 s on 16 vCPUs (AMD EPYC)."]}}